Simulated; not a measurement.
{"formula": "CaAu2Zn", "space_group": "Pnma", "property": "Bader charges", "method": {"name": "r²SCAN, with Bader's analysis of the density", "program": "our DFT code", "known_error": "In our tests on over 100 crystals, our DFT code's and VASP's mean charges of an element differed by 0.01 e in the median, and by about 0.3 e at most, in perchlorates, where our DFT code's match a calculation with all the electrons."}, "notes": ["A Bader charge is not an oxidation state: in a salt it's usually smaller, and in an alloy it also counts how the atoms share the space.", "Our own script averages the atoms' charges, and gives any maximum of the density on a bond between two like atoms of a non-metal or metalloid to those atoms.", "Electrons between the atoms, as in an electride, count as an atom's unless the density has a maximum there.", "The values leave out spin–orbit coupling."], "structure": {"cell": {"a": 7.055, "b": 4.484, "c": 10.233}, "sites": [["Ca", "4c", 0.2331, 0.25, 0.1686], ["Au", "4c", 0.0657, 0.25, 0.8533], ["Au", "4c", 0.2385, 0.25, 0.4661], ["Zn", "4c", 0.4378, 0.25, 0.884]], "relaxed_in": "r²SCAN", "starting_structure": "a calculated one from the Open Quantum Materials Database"}, "values": {"mean_charges_e": {"Ca": 1.45, "Au": -0.88, "Zn": 0.3}, "mean_basin_volumes_Å3": {"Ca": 13.5, "Au": 26.1, "Zn": 15.2}}, "ground_state": {"method": "r²SCAN", "program": "our DFT code", "energy_above_hull_meV_per_atom": 0, "magnetic_order": "none"}, "run_times": {"this_property": ["Our DFT code, r²SCAN single point with Bader charges (16 atoms, 288 k-points): 21 s on 16 vCPUs (AMD EPYC)."]}}